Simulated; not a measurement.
{"formula": "Ti3Ge", "space_group": "I-4", "property": "surface energy and work function", "of": {"face": "(1 0 1)", "terminations": ["Ti, with Ti at 0.18 Å and Ti at 0.75 Å beneath it as cut", "Ge, with Ti at 0.25 Å beneath it as cut"]}, "method": {"name": "r²SCAN on a slab", "program": "dft", "known_error": "In our r²SCAN tests on four faces of Fe and Ni, work functions were 0.25 to 1.0 eV too low, and Fe's mean surface energy matched measurement; other magnets' are untested."}, "notes": ["The slab was started in the crystal's magnetic order, and no other was tried at the face.", "The surface stress is rough: in our test on one face of a metal, it went from 0.8 to 1.9 N/m with the mesh and the thickness.", "The moments are sizes, for each element's outermost atoms, however deep those lie. Each is within a sphere whose radius is about 0.4 of its atom's shortest bond, so a change in that bond at the face changes the value by that alone.", "The cut breaks 32.6 Ti–Ti (2.77 to 3.19 Å) and 13.7 Ti–Ge (2.58 to 2.75 Å) bonds per nm², for the two new faces together.", "The slab's two sides differ, so its energy and stress are their means, and any pair of numbers is in the order of the terminations.", "The slab is bare and stoichiometric. A learned potential (PET-OMat) chose its cut and starting positions, from which r²SCAN relaxed it, with its middle held. A reconstruction may have been missed, and no other thickness was tried.", "The remaining notes are on the crystal's structure and ground state.", "A real form can lie above another if it is made at high pressure or temperature. DFT can also misrank two forms, as r²SCAN puts rutile above anatase, and hcp Co above bcc."], "caution": "Some of these results are doubtful; see the notes after them.", "values": {"mean_surface_energy_J_per_m2": 1.89, "work_function_eV": [3.54, 4.09], "mean_tensile_surface_stress_averaged_over_directions_N_per_m": 1.1, "outer_atoms_move_out_from_slab_middle_A": [{"Ti": -0.43}, {"Ge": 0.09}], "moment_within_spheres_of_topmost_atoms_μB": [{"Ti": 1.32}, {"Ti": 0.48}], "their_moment_within_spheres_in_the_crystal_μB": [{"Ti": 0.39}, {"Ti": 0.39}]}, "structure": {"cell": {"a": 10.205, "c": 5.143}, "sites": [["Ti", "8g", 0.0281, 0.1449, 0.2313], ["Ti", "8g", 0.0834, 0.6073, 0.0358], ["Ti", "8g", 0.1842, 0.7172, 0.4933], ["Ge", "8g", 0.037, 0.2081, 0.7264]], "relaxed_in": "r²SCAN", "starting_structure": "a calculated one from the Materials Project", "slab": {"atoms": 48, "thickness_A": 13.8, "surface_cell": {"a": 7.66, "b": 7.66, "gamma": 83.5}}}, "ground_state": {"method": "r²SCAN", "program": "dft", "energy_above_hull_meV_per_atom": 16, "magnetic_order": "antiferromagnetic", "kind_of_order_is_decided_in_this_method": false}, "notes_on_the_results": {"notes": ["Relaxing forms new Ti–Ti bonds of 2.63 Å in place of severed ones.", "It moves Ti atoms by up to 1.2 Å, so the values are of a face that has rearranged, and may no longer end as it was cut.", "Another cut of this face gives 1.89 J/m², as the mean of its two sides.", "The remaining notes are on the crystal's structure and ground state.", "Another structure of this formula, one built by analogy in space group P4_2/n, lies 10 meV per atom below the crystal.", "The magnetic order is undecided, since the lowest states are too close to rank with confidence. DFT often gives a metal weak moments that the real one lacks, so this one's may not be real."]}, "run_times": {"this_property": ["The learned potential PET-OMat, first guess at the structure, which DFT may not use (16 atoms): 11 s on 4 vCPUs (AMD EPYC).", "The learned potential PET-OMat, screening and relaxations of candidate slabs, 3 runs (at most 96 atoms): from 75 s (1 face) to 5.4 min (15 faces) on 16 vCPUs (AMD EPYC), summing to 9.2 min.", "r²SCAN relaxation in a fixed cell, 5 runs (spin-polarised, cell with vacuum): from 25 min (32 atoms, 64 k-points, 5 steps) to 1.7 h (48 atoms, 25 k-points, 13 steps) on 16 vCPUs (AMD EPYC), summing to 4.5 h.", "r²SCAN single point, 6 runs (spin-polarised): from 8.8 min (16 atoms, 858 k-points) to 36 min (16 atoms, 1,089 k-points) on 16 vCPUs (AMD EPYC), summing to 93 min.", "r²SCAN single point, 2 runs (48 atoms, 64 k-points, spin-polarised, cell with vacuum): 25 to 26 min each on 32 vCPUs (AMD EPYC).", "Together these used 127 vCPU-hours.", "These runs were for 5 cuts of its faces together."]}}